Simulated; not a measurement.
{"material": "amorphous SiO₂/largely crystalline HfO₂ with an oxide layer of 75% Sr and 25% Ba", "family": "dipole layers between amorphous silica and largely crystalline hafnia", "design": {"dopant": "Ba", "codopant": "Sr", "share": 75}, "added_cations_1e14_per_cm2": {"Ba": 1.81, "Sr": 5.44}, "method": "Learned potentials made this structure. NEP89 quenched the two films, and PET-MAD relaxed them, and then, with every mass set to 25 u, melted the middle of the stack at 5000 K, held it at 3200 K for 4.5 ps, cooled it to 1400 K in 9 ps and then to 100 K, and relaxed it. r²SCAN at 500 eV (PAW, Γ point, dipole correction) then relaxed it for up to 12 steps, towards 0.12 eV/Å. Atoms tagged 0 stayed where the potentials put them, and those tagged 2 moved as one body. The undoped stacks' and crystalline oxides' values were calculated beforehand in the DFT code, with the same PAW files. A threshold shift is the vacuum step of a blank, which is the same stack with a layer of HfO₂, less this stack's.", "check_against_measurements": "This method missed its check: for six elements, differences between mean shifts were 0.32 V off, where 0.25 was allowed and predicting no change gives 0.44. That supports a large change's direction, and not its size. The other quantities are unchecked. No measured shift was compared for Ba. Measured with Sr alone, in other stacks: the most negative of five caps of unknown dose (Kirsch et al., Applied Physics Letters, 2008), whose shifts were 0.25 to 0.6 V in size (Sivasubramani et al., VLSI Symposium 2007).", "limits": "There is no silicon channel, gate metal or fixed charge, and the layer was put at the interface by hand. The potentials have no explicit long-range electrostatics. PET-MAD's energies favour large dipoles more than r²SCAN's do, so it probably exaggerates differences between layers. The slab's free faces can set its gap. The melt's height is fixed by an assumed volume for each oxide, which the added thickness mostly repeats.", "note": "This is one small glass. Its step scatters from glass to glass by 0.6 to 1.2 V, depending on the layer, so only the mean of many is a prediction. A state's shares are as the DFT code divides it among the atoms, and another division would give other shares.", "zero_of_the_shifts": "The blank only adds HfO₂ to HfO₂, which should shift nothing, yet its vacuum step lies 0.26 ± 0.05 V from that of the stack with no layer, for an unknown cause. So the zero of these shifts is unsure by about that much, and those from the blank were mostly more negative than the measured ones.", "threshold_shift_of_all_cells_V": {"mean": -1.08, "standard_error": 0.088, "cells": 127, "mean_from_the_stack_with_no_layer": -0.823}, "r2SCAN": {"vacuum_step_hafnia_less_silica_eV": 1.195, "slab_gap_eV": 2.815, "highest_filled_state_shares": {"Si": 0.0, "O": 0.94, "Hf": 0.04, "Ba": 0.01, "Sr": 0.02}, "lowest_empty_state_shares": {"Si": 0.31, "O": 0.67, "Hf": 0.0, "Ba": 0.01, "Sr": 0.01}, "threshold_shift_V": -2.723, "largest_force_left_eV_per_angstrom": 0.098, "dopants": {"Ba": {"effective_coordination_number": 4.45, "oxygen_bond_angstrom": 2.665, "share_of_its_oxygens_on_Si": 0.75, "share_of_its_oxygens_on_Hf": 0.25}, "Sr": {"effective_coordination_number": 5.04, "oxygen_bond_angstrom": 2.523, "share_of_its_oxygens_on_Si": 0.3, "share_of_its_oxygens_on_Hf": 0.8}}, "Si_O_Si_bridges": 44, "oxygens_on_one_Si": 8, "O_O_bonds": 0}, "structure_from_the_learned_potentials": {"cell_angstrom": [10.5, 10.5, 29.0], "elements": "Si O O O O O O O O O Si O Si O O Si Si Si O O O O Si O O O O O Si O O Si O O O Si Si O O O O O O O O Si O Si O O Si Si Si O Si Si Si Si O O Si O O Si O O O Si O O Si O O O Hf Hf Hf O O Hf Hf O O O O Hf O O O Hf O O Hf O O O Hf O O Hf Hf Hf O Hf O O O O Hf O Hf O O O Hf Hf O O O O Hf O Hf O Hf O O O O Hf O O O O O O O Hf O O O O Hf Hf Ba O O Sr O Sr O O O Sr Sr Sr O Ba O Sr", "tags": "1011111110001011000010010010010011111100010010001011111110001100110001112112111111112222111212121212212112212222211121222121221212221121112112221111111111111111", "positions_angstrom": [[6.904, 3.676, 12.91], [1.604, 3.578, 8.455], [8.719, 1.634, 9.635], [3.283, 3.289, 10.554], [7.099, 5.198, 13.335], [7.98, 9.584, 9.474], [6.978, 0.651, 11.379], [4.673, 5.574, 10.635], [5.285, 9.356, 10.416], [5.848, 6.997, 8.817], [1.526, 3.075, 6.921], [8.261, 9.441, 5.19], [8.231, 1.744, 11.192], [1.726, 1.472, 6.856], [9.727, 7.312, 11.873], [0.412, 7.366, 12.971], [8.939, 3.014, 5.836], [4.393, 4.19, 6.863], [9.164, 0.213, 7.313], [5.529, 4.785, 5.805], [6.601, 8.55, 14.929], [5.599, 0.946, 6.019], [9.341, 0.075, 5.696], [0.141, 8.272, 14.218], [7.541, 5.536, 7.375], [2.897, 3.779, 6.258], [3.201, 5.001, 12.629], [0.413, 10.182, 5.434], [8.28, 0.438, 8.634], [1.897, 7.405, 12.155], [4.138, 5.215, 8.096], [7.196, 8.347, 5.822], [0.708, 2.851, 10.878], [7.645, 8.489, 11.474], [0.548, 0.55, 9.784], [0.551, 1.271, 11.264], [1.124, 9.622, 9.299], [4.118, 8.882, 14.072], [1.435, 9.415, 7.674], [3.192, 10.084, 5.786], [8.231, 4.339, 5.133], [9.548, 1.182, 11.988], [5.116, 2.912, 7.559], [6.744, 0.899, 8.349], [8.431, 6.874, 9.545], [7.1, 5.345, 5.815], [7.702, 2.66, 6.86], [7.386, 6.855, 8.318], [2.639, 9.724, 9.954], [7.171, 6.848, 5.135], [1.76, 3.708, 10.042], [4.482, 6.299, 9.187], [4.168, 4.271, 11.498], [7.764, 3.228, 11.54], [4.029, 9.204, 9.321], [9.074, 7.97, 10.564], [6.864, 9.687, 10.702], [1.708, 10.411, 6.418], [7.702, 8.119, 7.352], [9.097, 1.572, 5.045], [5.219, 9.318, 15.205], [4.496, 9.145, 16.694], [4.488, 10.1, 8.015], [6.295, 1.896, 7.157], [10.445, 8.599, 9.822], [1.586, 0.743, 12.324], [5.653, 8.899, 5.84], [4.717, 10.113, 6.406], [10.487, 3.394, 6.347], [1.601, 5.248, 10.569], [1.849, 5.762, 12.098], [3.572, 7.629, 9.169], [4.686, 5.918, 23.955], [1.405, 5.889, 20.197], [7.833, 4.232, 19.71], [6.125, 9.421, 22.428], [10.35, 2.489, 18.248], [6.42, 2.483, 20.331], [0.652, 5.689, 13.207], [3.343, 0.72, 16.423], [2.319, 7.824, 19.866], [6.336, 9.395, 20.314], [8.77, 9.492, 19.547], [6.469, 5.856, 20.163], [2.244, 5.92, 23.904], [0.874, 2.42, 22.423], [9.937, 9.42, 23.955], [5.01, 0.671, 22.137], [4.035, 7.343, 18.918], [5.028, 2.511, 18.748], [9.108, 7.35, 17.858], [10.259, 7.67, 22.14], [5.257, 5.903, 18.126], [5.011, 7.669, 22.142], [1.84, 9.933, 16.098], [10.26, 4.171, 22.139], [5.062, 9.228, 18.73], [2.244, 2.421, 23.896], [6.487, 4.065, 18.135], [8.79, 4.169, 23.532], [6.128, 2.42, 22.433], [7.658, 0.603, 19.863], [9.937, 5.92, 23.955], [7.919, 7.585, 19.618], [6.464, 7.667, 18.186], [5.01, 4.169, 22.141], [2.286, 0.668, 21.941], [9.222, 4.235, 18.069], [0.875, 5.921, 22.429], [2.244, 9.424, 23.902], [3.538, 4.168, 23.529], [7.495, 2.423, 23.911], [7.538, 4.166, 21.948], [3.59, 9.433, 20.12], [2.336, 4.013, 19.878], [0.048, 5.923, 18.188], [7.538, 0.676, 21.948], [8.879, 2.203, 19.604], [7.537, 7.67, 21.947], [4.685, 9.419, 23.952], [3.538, 0.668, 23.527], [9.588, 1.445, 16.737], [6.124, 5.919, 22.431], [4.007, 4.477, 18.895], [3.539, 7.668, 23.53], [7.495, 9.424, 23.902], [9.041, 5.908, 19.969], [2.288, 4.172, 21.943], [1.099, 9.489, 20.249], [8.789, 7.67, 23.531], [9.938, 2.419, 23.952], [10.259, 0.67, 22.137], [4.396, 5.928, 16.38], [1.308, 4.014, 18.142], [4.686, 2.418, 23.955], [3.578, 2.359, 20.154], [2.528, 1.865, 14.972], [2.429, 0.665, 19.836], [7.495, 5.921, 23.904], [3.985, 0.573, 18.422], [1.019, 2.43, 20.301], [2.287, 7.67, 21.946], [0.875, 9.42, 22.427], [8.79, 0.67, 23.531], [8.57, 6.671, 15.413], [7.14, 2.552, 13.98], [5.293, 3.468, 12.281], [0.446, 0.603, 14.586], [6.457, 0.732, 18.281], [10.455, 9.563, 17.815], [1.46, 1.123, 18.123], [4.392, 2.556, 16.86], [1.342, 7.617, 18.171], [3.89, 0.971, 13.097], [7.092, 1.984, 16.206], [2.718, 4.146, 16.069], [0.524, 5.87, 16.288], [5.582, 7.157, 12.933], [5.128, 0.474, 15.18], [2.431, 7.658, 15.91]]}, "structure_after_r2SCAN": {"cell_angstrom": [10.5, 10.5, 29.0], "elements": "Si O O O O O O O O O Si O Si O O Si Si Si O O O O Si O O O O O Si O O Si O O O Si Si O O O O O O O O Si O Si O O Si Si Si O Si Si Si Si O O Si O O Si O O O Si O O Si O O O Hf Hf Hf O O Hf Hf O O O O Hf O O O Hf O O Hf O O O Hf O O Hf Hf Hf O Hf O O O O Hf O Hf O O O Hf Hf O O O O Hf O Hf O Hf O O O O Hf O O O O O O O Hf O O O O Hf Hf Ba O O Sr O Sr O O O Sr Sr Sr O Ba O Sr", "tags": "1011111110001011000010010010010011111100010010001011111110001100110001112112111111112222111212121212212112212222211121222121221212221121112112221111111111111111", "positions_angstrom": [[6.932, 3.534, 12.947], [1.604, 3.578, 8.455], [8.731, 1.619, 9.635], [3.34, 3.268, 10.488], [7.18, 5.014, 13.471], [7.982, 9.573, 9.436], [7.026, 0.591, 11.38], [4.69, 5.562, 10.629], [5.32, 9.33, 10.392], [5.848, 6.997, 8.817], [1.526, 3.075, 6.921], [8.261, 9.441, 5.19], [8.27, 1.69, 11.212], [1.726, 1.472, 6.856], [9.749, 7.18, 11.838], [0.395, 7.239, 12.982], [8.939, 3.014, 5.836], [4.393, 4.19, 6.863], [9.164, 0.213, 7.313], [5.529, 4.785, 5.805], [6.621, 8.398, 14.992], [5.599, 0.946, 6.019], [9.341, 0.075, 5.696], [0.081, 8.122, 14.228], [7.541, 5.536, 7.375], [2.897, 3.779, 6.258], [3.224, 4.92, 12.606], [0.413, 10.182, 5.434], [8.28, 0.438, 8.634], [1.89, 7.332, 12.182], [4.138, 5.215, 8.096], [7.196, 8.347, 5.822], [0.778, 2.798, 10.902], [7.7, 8.439, 11.436], [0.566, 0.529, 9.781], [0.599, 1.217, 11.285], [1.136, 9.601, 9.309], [4.181, 8.741, 14.054], [1.435, 9.415, 7.674], [3.192, 10.084, 5.786], [8.231, 4.339, 5.133], [9.592, 1.114, 11.979], [5.116, 2.912, 7.559], [6.744, 0.899, 8.349], [8.458, 6.834, 9.513], [7.1, 5.345, 5.815], [7.702, 2.66, 6.86], [7.386, 6.855, 8.318], [2.657, 9.712, 9.946], [7.171, 6.848, 5.135], [1.798, 3.67, 10.045], [4.486, 6.294, 9.197], [4.208, 4.229, 11.471], [7.823, 3.173, 11.572], [4.05, 9.192, 9.329], [9.113, 7.893, 10.564], [6.902, 9.641, 10.689], [1.708, 10.411, 6.418], [7.702, 8.119, 7.352], [9.097, 1.572, 5.045], [5.232, 9.167, 15.249], [4.471, 8.919, 16.702], [4.488, 10.1, 8.015], [6.295, 1.896, 7.157], [10.463, 8.566, 9.824], [1.629, 0.65, 12.32], [5.653, 8.899, 5.84], [4.717, 10.113, 6.406], [10.487, 3.394, 6.347], [1.63, 5.211, 10.556], [1.874, 5.693, 12.098], [3.578, 7.622, 9.152], [4.74, 5.673, 23.945], [1.453, 5.647, 20.179], [7.886, 3.982, 19.71], [6.179, 9.176, 22.418], [10.418, 2.266, 18.261], [6.486, 2.249, 20.318], [0.668, 5.567, 13.186], [3.257, 0.504, 16.54], [2.387, 7.578, 19.868], [6.393, 9.152, 20.292], [8.822, 9.252, 19.559], [6.529, 5.614, 20.133], [2.299, 5.675, 23.894], [0.929, 2.175, 22.413], [9.991, 9.175, 23.944], [5.064, 0.426, 22.127], [4.094, 7.092, 18.911], [5.089, 2.271, 18.76], [9.177, 7.122, 17.897], [10.313, 7.425, 22.13], [5.323, 5.655, 18.122], [5.066, 7.424, 22.131], [1.826, 9.678, 16.072], [10.315, 3.926, 22.129], [5.115, 8.964, 18.73], [2.299, 2.175, 23.886], [6.552, 3.818, 18.113], [8.845, 3.923, 23.522], [6.182, 2.175, 22.423], [7.714, 0.362, 19.856], [9.991, 5.674, 23.944], [7.96, 7.346, 19.633], [6.525, 7.42, 18.165], [5.065, 3.924, 22.13], [2.34, 0.422, 21.931], [9.287, 3.987, 18.076], [0.93, 5.676, 22.418], [2.299, 9.178, 23.891], [3.593, 3.922, 23.519], [7.55, 2.177, 23.9], [7.593, 3.92, 21.938], [3.659, 9.178, 20.132], [2.404, 3.769, 19.882], [0.112, 5.69, 18.237], [7.592, 0.43, 21.938], [8.949, 1.949, 19.599], [7.592, 7.424, 21.937], [4.74, 9.174, 23.942], [3.593, 0.423, 23.516], [9.664, 1.208, 16.752], [6.179, 5.673, 22.42], [4.073, 4.255, 18.917], [3.594, 7.423, 23.52], [7.549, 9.178, 23.891], [9.098, 5.662, 19.971], [2.343, 3.926, 21.932], [1.168, 9.261, 20.207], [8.844, 7.424, 23.521], [9.993, 2.173, 23.942], [10.313, 0.424, 22.126], [4.464, 5.694, 16.361], [1.365, 3.797, 18.146], [4.74, 2.172, 23.945], [3.641, 2.125, 20.166], [2.511, 1.641, 15.032], [2.517, 0.416, 19.848], [7.55, 5.676, 23.893], [4.093, 0.328, 18.467], [1.081, 2.167, 20.257], [2.342, 7.424, 21.936], [0.93, 9.175, 22.417], [8.845, 0.424, 23.521], [8.637, 6.446, 15.506], [7.061, 2.305, 13.914], [5.346, 3.452, 12.242], [0.439, 0.392, 14.616], [6.546, 0.523, 18.257], [10.504, 9.315, 17.857], [1.64, 0.93, 18.052], [4.389, 2.335, 16.896], [1.412, 7.376, 18.165], [3.913, 0.796, 13.234], [7.103, 1.771, 16.199], [2.761, 3.912, 16.107], [0.536, 5.652, 16.301], [5.691, 7.001, 13.055], [5.158, 0.305, 15.254], [2.471, 7.417, 15.938]]}, "run_times": ["melt and quench of 2 cells with the learned potential PET-MAD, 64 runs (160 atoms): 2,636 to 7,212 s each on 4 vCPUs (AMD EPYC, Intel Xeon).", "r²SCAN relaxation, 127 runs (160 atoms): 93 to 1,221 s each on 16 vCPUs (AMD EPYC, Intel Xeon).", "HSE06 single point, 4 runs (160 atoms): 686 to 1,504 s each on 16 vCPUs (AMD EPYC, Intel Xeon)."]}